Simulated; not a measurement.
{"formula": "K2BiScSe4", "space_group": "P2/m", "property": "refractive index and optical absorption", "method": {"name": "r²SCAN+rVV10 by independent particles, moved to HSE06's gap, without excitons, local fields, phonons or spin–orbit coupling", "program": "dft", "known_error": "In our tests on 54 crystals with direct gaps over 1.2 eV, it missed the refractive index measured below the gap by 3% on average, while Abbe numbers were about a quarter too high, and absorption near the edge was often only half the measured."}, "notes": ["If p, d or f levels of Bi form a band edge, spin–orbit coupling mixes them, which can brighten a weak or forbidden transition, though not one that parity forbids, and can shrink the spread between polarisations.", "The onsets share the error of HSE06's gap. In our tests on 56 compounds of Tl, Pb or Bi, HSE06 without spin–orbit coupling missed the measured gap by 0.5 eV on average, and was usually too wide.", "Coordinates of k are in the reciprocal axes of the conventional cell.", "The remaining notes are on the crystal's structure and ground state.", "Without spin–orbit coupling, the gap in r²SCAN+rVV10 of a compound of Pb, Bi or Po can be far wider than the real one, as it is in PbTe and Bi₂Te₃.", "With spin–orbit coupling a gap in r²SCAN+rVV10 is usually too narrow, so it needn't be nearer the real one than the gap without."], "caution": "Some of these results are doubtful; see the notes after them.", "structure": {"cell": {"a": 7.206, "b": 4.11, "c": 7.891, "beta": 107.21}, "sites": [["K", "1a", 0, 0, 0], ["K", "1e", 0.5, 0.5, 0], ["Bi", "1f", 0, 0.5, 0.5], ["Sc", "1g", 0.5, 0, 0.5], ["Se", "2m", 0.2546, 0, 0.709], ["Se", "2n", 0.2823, 0.5, 0.2997]], "relaxed_in": "r²SCAN+rVV10", "starting_structure": "a calculated one from the Alexandria database"}, "values": {"refractive_index_at_long_wavelengths": 2.67, "electronic_permittivity": 7.13, "refractive_index_at_589_nm": 2.99, "refractive_index_at_589_nm_by_polarisation": {"nearly perpendicular to the ab plane": 2.65, "along b": 3.09, "at 3° from a": 3.2}, "birefringence_at_long_wavelengths": 0.338, "birefringence_at_589_nm": 0.551, "abbe_number": null, "onset_of_direct_absorption_at_1_per_μm_eV": 2.78, "onset_above_band_gap_eV": 0.41, "onset_of_direct_absorption_at_10_per_μm_eV": 2.95, "direct_absorption_at_589_nm_per_μm": 0, "efficiency_of_an_ideal_solar_cell_0.5_μm_thick_by_direct_absorption_percent": 6.8}, "ground_state": {"method": "r²SCAN+rVV10", "program": "dft", "energy_above_hull_meV_per_atom": 11, "magnetic_order": "none"}, "notes_on_the_results": {"notes": ["Every transition is moved up by 0.43 eV, which makes the least direct gap 2.55 eV, as in HSE06. The band gap in HSE06 is 2.37 eV, and without phonons nothing is absorbed between the two.", "The transition across r²SCAN+rVV10's least direct gap, at the zone-boundary point k = (0.5, 0, 0), is weak: its Kane energy 2|p|²/m is 0.21 eV, as a mean over polarisations. The first transition at that point whose mean Kane energy is 1 eV or more lies 0.17 eV higher.", "Some polarisation reaches 1 per μm at 2.73 eV, and at 3.02 eV all of them do, a spread of 0.29 eV. The first polarisation lies nearly perpendicular to the bc plane and the last nearly perpendicular to the ab plane, 81° apart.", "Up to 10 eV, the mean ε₂, smoothed by 0.1 eV, has peaks of 10 at 3.2 eV, 13 at 5.0 eV and 3.5 at 7.7 eV.", "The mean index rises by 0.3654 from 656 to 486 nm, for an Abbe number of 5.4, which doesn't count, since the crystal absorbs at or near those wavelengths.", "Sunlight (AM1.5G) offers 7.9 mA/cm² above the band gap of 2.37 eV, of which a film 500 nm thick on a mirror, with no reflection at its front, absorbs 3.6 by direct transitions. With only the radiative loss of a perfect absorber with that gap, a film's efficiency would be 6.8%.", "Spin–orbit coupling, which is left out, narrows the least direct gap by 0.63 eV, and may move the onsets by as much. The absorption at 589 nm could then be much stronger. A solar cell's efficiency could be far from this one."]}, "run_times": {"this_property": ["HSE06 single point with band energies (8 atoms, 50 k-points, bands at 9 k-points): 13 s on 16 vCPUs (AMD EPYC).", "r²SCAN+rVV10 single point with independent-particle optics (8 atoms, 80 k-points, 100 bands, k·p interpolation between the k-points): 40 s on 4 vCPUs (Intel Xeon).", "r²SCAN+rVV10 single point with independent-particle optics (8 atoms, 80 k-points, 1 k-point for the optics, 21 empty bands): 19 s on 4 vCPUs (Intel Xeon).", "Together these used 7.4 vCPU-minutes."]}}